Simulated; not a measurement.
{"formula": "NbSn2", "space_group": "P6_222", "property": "Bader charges", "method": {"name": "r²SCAN, with Bader's analysis of the density", "program": "our DFT code", "known_error": "In our tests on over 100 crystals, our DFT code's and VASP's mean charges of an element differed by 0.01 e in the median, and by about 0.3 e at most, in perchlorates, where our DFT code's match a calculation with all the electrons."}, "notes": ["A Bader charge is not an oxidation state: in a salt it's usually smaller, and in an alloy it also counts how the atoms share the space.", "Our own script averages the atoms' charges, and gives any maximum of the density on a bond between two like atoms of a non-metal or metalloid to those atoms.", "Electrons between the atoms, as in an electride, count as an atom's unless the density has a maximum there.", "The values leave out spin–orbit coupling."], "values": {"mean_charges_e": {"Nb": 0.71, "Sn": -0.35}, "mean_basin_volumes_Å3": {"Nb": 17.5, "Sn": 22.3}}, "structure": {"cell": {"a": 5.377, "c": 7.442}, "sites": [["Nb", "3c", 0.5, 0, 0], ["Sn", "6i", 0.1673, 0.3346, 0]], "relaxed_in": "r²SCAN", "starting_structure": "a calculated one from the Alexandria database"}, "ground_state": {"method": "r²SCAN", "program": "our DFT code", "energy_above_hull_meV_per_atom": 34, "magnetic_order": "none"}, "notes_on_the_results": {"notes": ["The remaining notes are on the crystal's structure and ground state.", "The crystal lies 34 meV per atom above another structure of this formula, a measured one (COD 1528219) in space group Fddd."]}, "run_times": {"this_property": ["Our DFT code, r²SCAN single point with Bader charges (9 atoms, 567 k-points): 46 s on 4 vCPUs (Intel Xeon)."]}}